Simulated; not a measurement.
{"step": "CH3C(CH2)CH3* → CH3C(CH)CH3* + H*", "face": "Mo₅Si₃(110)", "about": "Part of a network of reactions for the thermal atomic layer deposition of Mo5Si3 on itself. The slab was cut from the crystal at rev-vdW-DF2's lattice (a = 9.661, c = 4.905 Å), and is 6.8 Å thick, with its lowest 39% of atoms held and Si outermost. In rev-vdW-DF2 it had the lowest surface energy of 18 endings of 3 low-index faces that aren't polar, each in its smallest cell, at chemical potentials midway between those of the film's equilibria with its two neighbouring solids. In rev-vdW-DF2's tests of this slab with Cl, CO and an adatom, a finer k-mesh than the energies' moved an energy of adsorption by up to 0.01 eV (0.7%), a wider cell (where the site was the same) by 0.010 eV (0.5%), and more held layers by 0.11 eV (5.8%), where the percentages are of those energies' mean size.", "method": "Plane-wave PAW DFT in our DFT code. rev-vdW-DF2 made the structures and vibrations, from starts that learned potentials proposed, and r²SCAN+rVV10, optB88-vdW and RPBE are single points on those structures. optB88-vdW is close kin to rev-vdW-DF2, so their agreement shows little, and RPBE has no dispersion, so it binds large fragments too weakly. A star marks what is adsorbed. Each fragment is alone in its cell on a clean face, where a film that grows is crowded and rough. Energies are electronic, with no zero-point energy unless they say so. The slab is Mo30Si24, with its lowest 21 atoms held, in a cell of 1.01 nm² by 25 Å, with a dipole correction. Its k-mesh is 2×2 shifted for structures and 3×3 for energies, which are extrapolated from a Gaussian smearing of 0.2 eV. Each energy had a search for lower electronic states. rev-vdW-DF2's also tested for a magnet, and the other methods have spin only where it found one. Wavenumbers are with the slab held still, so by the reduced mass the stretch of a bond to one of its atoms is too low, by up to about half where that atom is much the lighter. Reactants and products are each at their lowest found, and apart, from runs that aren't among those timed here. Free molecules and solids were relaxed in rev-vdW-DF2 too, in cells and meshes of their own, and each method has one cutoff for them and the slab. Atoms count as bonded within 1.22 times the sum of their covalent radii plus 0.1 Å, and hollows of different stacking aren't told apart.", "search": "The learned potential PET-MAD began 18 scans and 40 guesses with the bonds half made, and refined the lowest, which it also tried at 24 other places. Another learned potential climbed from 32 copies of the lowest tops. DFT tried 1 of the lowest paths, and a lower one may exist. Moves between sites and conformers are taken to be faster than the step. One calculator jumped between all these structures, which is the likely cause of any warning on its trajectory's energy.", "known_errors": ["Against 15 barriers of small molecules on Ru, Rh, Ir and NiAl, derived from measurements (three are those of functionals that match molecular beams, one of them RPBE), the mean absolute error was 0.41 eV (46% of the mean size) in rev-vdW-DF2, 0.50 (55%) in r²SCAN+rVV10, 0.35 (39%) in optB88-vdW and 0.16 (18%) in RPBE. On average rev-vdW-DF2 put the 7 from the gas 0.56 eV (77%) too low, the 5 splittings on the surface 0.29 eV (31%) too low and the 3 recombinations 0.28 eV (22%) too high. In rev-vdW-DF2, 29 differences between them of over 0.2 eV (0.87 on average) were 58% off, and 86% had the right sign. So rev-vdW-DF2 missed our pass mark (0.2 eV and 25%, with differences under 50% off and 85% right in sign). RPBE met it. Trends between faces are barely tested. No measured case had a halogen, a precursor or a large ligand, or was on Mo or a silicide.", "A random 162 steps were searched again on PET-MAD alone, about three times as hard and from another seed. In rev-vdW-DF2 its top was over 0.1 eV lower (about 14% of a typical barrier) in 24, and that much higher in 11. Only 10 of the lower ones were converged saddles that lead to the products, and those were at most 0.5 eV lower.", "As a test of the program alone, VASP made r²SCAN+rVV10 single points on the same structures for 1099 steps of smaller fragments without spin. Its barriers differed from our DFT code's by a mean 0.004 eV (0.6% of their mean size), and by at most 0.03."], "outcome": "The top is a saddle that was converged on DFT's forces, with a negative curvature along its mode. DFT relaxations from its two sides gave the structures before and after it. Those could stop at 0.05 eV/Å, so either may be a shelf and no true minimum.", "top_above_the_reactants_eV": {"rev-vdW-DF2": 0.76, "r²SCAN+rVV10": 0.78, "optB88-vdW": 0.83, "RPBE": 0.92, "range": "0.16 eV, 19% of their mean size (0.07 eV without RPBE)"}, "top_above_the_free_molecule_eV": {"rev-vdW-DF2": -0.6, "r²SCAN+rVV10": -0.71, "optB88-vdW": -0.54, "RPBE": 0.46, "range": "1.17 eV, 203% of their mean size (0.17 eV without RPBE)", "signs": "differ, but only by RPBE's"}, "reaction_energy_eV": {"rev-vdW-DF2": 0.17, "r²SCAN+rVV10": 0.17, "optB88-vdW": 0.21, "RPBE": 0.33, "range": "0.16 eV, 73% of their mean size (0.04 eV without RPBE)", "signs": "agree"}, "rates": {"about": "By transition-state theory, at kT/h over the highest in free energy of the top and the two sides, with no tunnelling, diffusion or count of equivalent paths. Where two fragments meet, a constant is per site, and is to be multiplied by both coverages. The adsorbate's atoms vibrate harmonically on a rigid slab, with imaginary modes and those under 50 cm⁻¹ raised to that, which understates the entropy of what is loosely bound.", "°C": [200, 300, 400], "forward": {"rev-vdW-DF2_zero_point_change_to_the_top_eV": -0.16, "rev-vdW-DF2_prefactor_over_the_top_at_300_°C_per_s": "3.0e+12", "log10_rate_constant_per_s": {"rev-vdW-DF2": [6.0, 7.2, 8.1], "r²SCAN+rVV10": [5.8, 7.0, 7.9], "optB88-vdW": [5.3, 6.6, 7.5], "RPBE": [4.3, 5.8, 6.8], "range": [1.7, 1.4, 1.3], "range_without_RPBE": [0.7, 0.6, 0.6]}}, "backward": {"rev-vdW-DF2_zero_point_change_to_the_top_eV": -0.02, "rev-vdW-DF2_prefactor_over_the_top_at_300_°C_per_s": "9.2e+12", "log10_rate_constant_per_s": {"rev-vdW-DF2": [6.9, 8.0, 8.8], "r²SCAN+rVV10": [6.6, 7.8, 8.6], "optB88-vdW": [6.5, 7.7, 8.5], "RPBE": [6.8, 7.9, 8.7], "range": [0.4, 0.3, 0.3], "range_without_RPBE": [0.4, 0.3, 0.3]}}, "from_the_gas": {"about": "Of an ideal gas that is trapped at every collision, and then either leaves or takes this step, on 15 sites a nm².", "collisions_per_site_and_s_at_10_Pa": [11000.0, 9800.0, 9000.0], "log10_chance_per_collision": {"rev-vdW-DF2": [0.0, -0.1, -0.3], "r²SCAN+rVV10": [0.0, 0.0, -0.1], "optB88-vdW": [0.0, -0.2, -0.6], "RPBE": [-9.3, -8.5, -7.9], "range": [9.3, 8.5, 7.8], "range_without_RPBE": [0.0, 0.2, 0.5]}}}, "in_rev-vdW-DF2": {"apart": {"CH3C(CH2)CH3*": "C to 1 Si (×2)", "CH3C(CH)CH3*": "C to 1 Mo and 1 Si; C to 1 Si", "H*": "H to 2 Mo"}, "along_the_path": {"before": {"eV_against_the_top_on_the_structures_mesh": -0.73, "parting_C1–H3_Å": 1.1, "bonded": "C to 1 Si (×2)"}, "top": {"eV_against_the_top_on_the_structures_mesh": 0.0, "parting_C1–H3_Å": 1.67, "bonded": "C to 1 Mo and 1 Si; H to 1 Mo; C to 1 Si"}, "after": {"eV_against_the_top_on_the_structures_mesh": -0.55, "parting_C1–H3_Å": 2.54, "bonded": "C to 1 Mo and 1 Si; H to 2 Mo; C to 1 Si"}}, "at_the_top": {"bonds_to_the_slab_Å": {"C1–Si(s)": [1.88], "C1–Mo(s)": [2.4], "H3–Mo(s)": [1.79], "C4–Si(s)": [1.94]}, "own_bonds_Å": {"C1–C4": 1.54, "C4–C5": 1.53, "C4–C9": 1.53}, "bader_charge_e": -1.5, "bader_charges_e": {"C1": -0.87, "C4": -0.54, "C5": 0.02, "C9": 0.02}, "work_function_eV": {"clean": 4.92, "with_it": 4.39}, "d_band_centre_of_the_bonded_atoms_when_clean_eV": -0.32, "largest_move_of_a_slab_atom_Å": 0.16, "wavenumbers_cm-1": "999i 89 143 178 229 240 259 284 393 448 499 613 647 812 916 930 946 974 1058 1110 1138 1170 1341 1362 1418 1424 1437 1441 1694 2909 2911 2937 2972 2975 2993 3000", "structure_Å": "C1 0.00 0.00 1.20; H2 0.82 -0.10 1.93; H3 0.77 1.39 0.70; C4 -1.37 0.39 1.78; C5 -1.38 1.77 2.43; H6 -1.04 2.56 1.75; H7 -0.72 1.76 3.32; H8 -2.39 2.04 2.78; C9 -1.89 -0.66 2.76; H10 -1.95 -1.66 2.31; H11 -2.90 -0.39 3.13; H12 -1.22 -0.72 3.64; Mo(s) 0.27 1.00 -0.97; Si(s) -0.23 -1.43 0.00; Si(s) -2.27 0.31 0.06"}}, "notes": ["No barrier was sought between the gas and its adsorbed state."], "run_times": ["a search for a fragment's poses with the learned potential PET-MAD (66 atoms): 313 s on 16 vCPUs (AMD EPYC).", "a search for a step's saddles with the learned potential PET-MAD (66 atoms): 554 s on 16 vCPUs (AMD EPYC).", "rev-vdW-DF2 search for a saddle and its ends in our DFT code, with the learned potential PET-MAD choosing the steps (66 atoms): 304 s on 16 vCPUs (AMD EPYC).", "rev-vdW-DF2 relaxation of a slab in our DFT code (54 atoms): 20 s on 16 vCPUs (AMD EPYC).", "rev-vdW-DF2 single point on a slab in our DFT code, with a search for lower electronic states, 3 runs (54 to 66 atoms): 17 to 355 s each on 16 vCPUs (AMD EPYC, Intel Xeon).", "r²SCAN+rVV10 single point on a slab in our DFT code, with a search for lower electronic states, 2 runs (54 to 66 atoms): 51 to 70 s each on 16 vCPUs (AMD EPYC).", "optB88-vdW single point on a slab in our DFT code, with a search for lower electronic states, 2 runs (54 to 66 atoms): 41 to 68 s each on 16 vCPUs (Intel Xeon).", "RPBE single point on a slab in our DFT code, with a search for lower electronic states, 2 runs (54 to 66 atoms): 41 to 46 s each on 16 vCPUs (Intel Xeon).", "searches for saddles and their ends with a learned potential, and not DFT (66 atoms): 24 s on one shared H100.", "rev-vdW-DF2 force constants of an adsorbate by finite differences in our DFT code, 2 runs (66 atoms): 497 to 1,412 s each on 16 vCPUs (AMD EPYC, Intel Xeon)."]}